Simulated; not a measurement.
{"formula": "HgCdS2", "space_group": "Pmn2_1", "property": "point defect", "of": {"defect": "In on Cd's site"}, "method": {"name": "DD-RSH-CAM supercell at one k-point, with the atoms held where r²SCAN+rVV10 left them after a search in PBEsol, and corrected for its size", "program": "VASP 6.6.1, with our DFT code for the band gap and the permittivities, and pydefect 0.10.1 for the correction", "known_error": "Seventeen donors' levels were 0.19 eV from measured ones on average, but the six deeper than 0.1 eV were 0.4 off and the worst 1.7."}, "notes": ["Charges from +1 to −1 were calculated, in a supercell of 48 atoms whose images lie 9.9 Å apart. There, at one mean-value k-point, away from Γ, VASP relaxed nine defect structures with PBEsol, and then, with r²SCAN+rVV10, the best at each charge that the defect held. A relaxation stops, often at its first step in the second functional, once it is predicted to gain under 4 meV more in the first or 8 meV in the second, and that gain is counted. One that runs out of steps may have up to 50 meV left. The size correction (after Kumagai and Oba) uses a static permittivity of 12.4 to 14.1 by axis.", "Only the nearest neighbours are listed, so longer bonds may be left out.", "A shallow level's depth isn't the hybrid's own, since the model takes its mass and permittivity from the study in r²SCAN.", "The remaining notes are on the crystal's structure and ground state.", "Without spin–orbit coupling, a narrow gap in r²SCAN+rVV10 of a compound of Sb, Te, Hg or Tl can be too wide as well as too narrow."], "caution": "Some of these results are doubtful; see the notes after them.", "structure": {"cell": {"a": 4.162, "b": 7.18, "c": 6.78}, "sites": [["Hg", "2a", 0, 0.0849, 0], ["Cd", "2a", 0, 0.4174, 0.4981], ["S", "2a", 0, 0.0846, 0.6222], ["S", "2a", 0, 0.4207, 0.1242]], "relaxed_in": "r²SCAN+rVV10", "starting_structure": "a calculated one from the Alexandria database"}, "values": {"host_band_gap_eV": 1.6, "stable_charges": [1, 0], "transition_levels": [{"charges": "+1/0", "above_valence_band_eV": 1.6, "below_conduction_band_eV": 0.0, "kind": "shallow donor"}]}, "ground_state": {"method": "r²SCAN+rVV10", "program": "our DFT code", "energy_above_hull_meV_per_atom": 25, "magnetic_order": "none"}, "notes_on_the_results": {"notes": ["VASP then ran DD-RSH-CAM on two of the defect's structures and on the perfect cell, with the atoms held. Those are the states that were stable in r²SCAN or might become so, and the hybrid hasn't tested any other charge. The valence-band top is the perfect cell's highest level, moved by r²SCAN's step from its k-point to the true top, and the gap of 1.6 eV is DD-RSH-CAM's by our DFT code. These values leave out spin–orbit coupling, which narrows the ground state's gap by 0.02 eV. DD-RSH-CAM's share of exact exchange falls from 100% at short range to 14% at long range, which is the inverse of the crystal's electronic permittivity, and is half way between at 0.4 Å.", "As the Fermi level rises through the gap, the defect's charge goes from +1 to 0. (+1/0) is shallow: no deeper state of its electron was found, and a hydrogen-like model with a calculated band mass of 0.11 free-electron masses binds it by under 0.01 eV. No negative state was found to be stable in the gap.", "Counting from the valence-band top, the study from r²SCAN+rVV10's energies, in HSE06's gap of 1.2 eV, has (+1/0) shallow, under 0.01 eV from the conduction-band bottom by a hydrogen-like model.", "At a charge of +1, it has 4 S at 2.46 Å, where Cd had 4 S at 2.53 Å.", "In DD-RSH-CAM some of the charge is in a band at a charge of 0, so that state is left out.", "At a charge of −1 the extra electrons spread widely from each of the search's usual starting structures that settled in PBEsol, whose conduction band lies too low. So four distorted starting structures were relaxed again at a k-point where that band lies 0.94 eV higher. The lowest structure that kept those electrons localised was relaxed in r²SCAN+rVV10 at the usual k-point, and kept them there too.", "These further numbers aren't settled. A state at a charge of 0 isn't counted, since some of the charge is in a band. If it is counted, then by DD-RSH-CAM's own states, at +1 and 0, (+1/0) lies 0.71 eV inside the conduction band. The energy of so spread an electron depends on the cell. At its one k-point, the perfect crystal's lowest empty level lies 1.11 eV above the conduction-band bottom, and the electron gains up to 0.24 eV by exchange with itself."]}, "run_times": {"this_property": ["Our DFT code, r²SCAN DFPT permittivity and Born charges with their ground state (8 atoms, 180 k-points, further k-points of its own for the field's response): 51 s on 16 vCPUs (AMD EPYC).", "Our DFT code, RPA@r²SCAN dielectric matrix at one q-point with its ground state (8 atoms, 2 k-points, 845 empty bands, 150 eV screening cutoff): 12 s on 16 vCPUs (AMD EPYC).", "Our DFT code, DD-RSH-CAM single point (8 atoms, 108 k-points): 2.1 min on 16 vCPUs (AMD EPYC).", "Our DFT code, r²SCAN single point, 2 runs (8 atoms): 9 s (54 k-points) and 19 s (180 k-points) on 4 vCPUs (AMD EPYC).", "Our DFT code, r²SCAN single point with band energies (8 atoms, 128 k-points, bands at 142 k-points): 17 s on 16 vCPUs (AMD EPYC).", "Our DFT code, r²SCAN single point with band energies, 2 runs (8 atoms, bands at 4 k-points): 15 s (108 k-points) and 17 s (128 k-points) on 4 vCPUs (AMD EPYC).", "Our DFT code, HSE06 single point (8 atoms, 108 k-points): 58 s on 16 vCPUs (AMD EPYC).", "Our DFT code, r²SCAN DFPT Γ-point phonons, permittivity and Born charges with their ground state (8 atoms, 180 k-points, further k-points of its own for the field's response): 65 s on 16 vCPUs (AMD EPYC).", "pydefect, finite-size charge corrections, 10 runs: 2 s each on 4 vCPUs (AMD EPYC), summing to 20 s.", "Its runs, timed or not, include those on the perfect crystal, and the semilocal search for the defect's structures."]}}